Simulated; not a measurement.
{"formula": "ZnV3O7", "space_group": "P-1", "property": "a calculation that gave no result", "of": {"calculation": "a core-hole calculation", "settings": {"element": "O", "functional": "r2scan+u"}}, "method": {"name": "a core-hole calculation in r²SCAN+U, for the crystal as relaxed in r²SCAN+U (U = 1 eV on V)", "program": "dft"}, "notes": ["The remaining notes are on the crystal's structure and ground state.", "r²SCAN+U can choose the wrong magnetic order, or give one to a crystal that really has none.", "A U can give moments to a compound with one d electron that really has none, as it does the metal SrVO₃, and VO₂, whose ions really pair."], "structure": {"cell": {"a": 6.516, "b": 6.592, "c": 6.627, "alpha": 71.08, "beta": 71.4, "gamma": 72.09}, "sites": [["Zn", "2i", 0.1457, 0.127, 0.1158], ["V", "2i", 0.1234, 0.2755, 0.5758], ["V", "2i", 0.2791, 0.5852, 0.1289], ["V", "2i", 0.4236, 0.8543, 0.7079], ["O", "2i", 0.011, 0.3271, 0.8739], ["O", "2i", 0.117, 0.9879, 0.6752], ["O", "2i", 0.1685, 0.5805, 0.4439], ["O", "2i", 0.2568, 0.2632, 0.2614], ["O", "2i", 0.3343, 0.877, 0.0004], ["O", "2i", 0.4151, 0.5501, 0.8365], ["O", "2i", 0.4458, 0.1655, 0.5775]], "relaxed_in": "r²SCAN+U (U = 1 eV on V)", "starting_structure": "a guess, made by putting other elements into another crystal's structure, and relaxing or resizing it with learned potentials"}, "ground_state": {"method": "r²SCAN+U", "program": "dft", "energy_above_hull_meV_per_atom": 89, "magnetic_order": "ferrimagnetic"}, "notes_on_the_results": {"notes": ["The DFT code gave no binding energy, since with the hole the supercell's moments or occupations changed by more than it allows for a hole.", "The remaining notes are on the crystal's structure and ground state.", "The crystal's relaxation began in space group R-3 with 22 atoms in the primitive cell, and didn't keep that symmetry."]}, "run_times": {"this_calculation": ["r²SCAN+U single point (22 atoms, 32 k-points, spin-polarised): 25 s on 16 vCPUs (Intel Xeon).", "PBEsol+U DFPT permittivity and Born charges with their ground state (22 atoms, 150 k-points, further k-points of its own for the field's response, spin-polarised): 2.1 min on 16 vCPUs (AMD EPYC).", "pydefect, image-charge correction: 2 s on 4 vCPUs (AMD EPYC).", "r²SCAN+U ΔSCF core-level binding energy from a ground state and a core-hole run, with its final state rejected (88 atoms, 8 k-points, spin-polarised): 6.3 min on 16 vCPUs (AMD EPYC).", "Together these used 2.4 vCPU-hours."]}}